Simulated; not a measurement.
{"formula": "TiP2O6F2", "space_group": "P-3m1", "property": "phonon spectrum", "method": {"name": "harmonic phonons by finite displacements in r²SCAN+rVV10", "program": "Our DFT code for the forces and phonopy 4.13 for the interpolation, with our own scripts for the force constants and sums", "known_error": "In our tests of r²SCAN, 11 of 136 crystals with a measured structure had an imaginary mode, and in 7 crystals whose lowest mode was at 20i to 73i cm⁻¹, VASP's lay within 9 cm⁻¹ of it."}, "notes": ["The force constants are from frozen waves at 8 distinct wavevectors, on a superlattice that is at least 11 Å across.", "The LO–TO splitting is from Born charges and ε∞ found by perturbation theory in our DFT code with r²SCAN.", "The optical frequencies at Γ are without the shift of the longitudinal modes.", "The zone's boundary is listed only where a wave doubles the cell.", "The dispersion's lines are in the reciprocal axes of the conventional cell, and run from Γ up to the wave that doubles the primitive cell. A point with * is interpolated, which is least sure for the lowest branches, and can make a real mode imaginary. At ζ = 0 the longitudinal modes have their shift for that direction.", "A negative frequency is an imaginary one.", "The remaining notes are on the crystal's structure and ground state.", "The gap in r²SCAN+rVV10 is typically 20 to 30% too narrow, by our tests."], "caution": "Some of these results are doubtful; see the notes after them.", "values": {"has_imaginary_modes": true, "most_imaginary_frequency_cm-1": -47, "most_imaginary_at": "Γ", "highest_frequency_cm-1": 1317, "optical_frequencies_at_gamma_cm-1": [-47, -45, -45, 184, 184, 189, 201, 201, 269, 284, 284, 361, 361, 412, 415, 415, 465, 515, 570, 570, 603, 603, 897, 904, 1070, 1070, 1074, 1074, 1093, 1171], "highest_longitudinal_frequency_at_gamma_cm-1": 1297, "frequencies_at_zone_boundary_cm-1": {"A": [-45, 13, 13, 54, 63, 63, 181, 181, 189, 190, 190, 259, 288, 288, 352, 352, 421, 421, 436, 517, 535, 566, 566, 605, 605, 904, 942, 1070, 1070, 1074, 1074, 1158, 1184], "L": [-42, 31, 96, 147, 150, 181, 190, 204, 207, 222, 251, 265, 267, 271, 339, 369, 397, 401, 424, 488, 502, 571, 586, 603, 618, 901, 910, 1073, 1074, 1092, 1098, 1110, 1297], "M": [-34, 66, 90, 137, 161, 170, 198, 199, 214, 219, 251, 265, 270, 273, 339, 365, 398, 401, 442, 485, 502, 559, 596, 611, 614, 893, 902, 1071, 1077, 1084, 1101, 1125, 1315]}, "dispersion_cm-1": {"(ζ, 0, 0)": {"ζ = 0": [-47, -45, -45, 0, 0, 0, 184, 189, 190, 201, 201, 269, 284, 347, 361, 412, 415, 415, 465, 465, 515, 570, 570, 603, 610, 897, 904, 1070, 1070, 1074, 1093, 1171, 1297], "ζ = 1/4*": [-45, 48, 73, 95, 102, 135, 178, 206, 206, 211, 225, 246, 289, 337, 351, 361, 408, 410, 452, 472, 510, 564, 583, 609, 613, 894, 903, 1066, 1079, 1080, 1094, 1149, 1306], "ζ = 1/2": [-34, 66, 90, 137, 161, 170, 198, 199, 214, 219, 251, 265, 270, 273, 339, 365, 398, 401, 442, 485, 502, 559, 596, 611, 614, 893, 902, 1071, 1077, 1084, 1101, 1125, 1315]}, "(ζ, ζ, 0)": {"ζ = 0": [-47, -45, -45, 0, 0, 0, 184, 189, 190, 201, 201, 269, 284, 347, 361, 412, 415, 415, 465, 465, 515, 570, 570, 603, 610, 897, 904, 1070, 1070, 1074, 1093, 1171, 1297], "ζ = 1/3": [66, 100, 100, 164, 165, 165, 203, 203, 207, 241, 241, 244, 245, 343, 349, 349, 381, 381, 412, 489, 489, 594, 595, 612, 612, 897, 897, 1070, 1070, 1088, 1114, 1114, 1317], "ζ = 1/2": [-34, 66, 90, 137, 161, 170, 198, 199, 214, 219, 251, 265, 270, 273, 339, 365, 398, 401, 442, 485, 502, 559, 596, 611, 614, 893, 902, 1071, 1077, 1084, 1101, 1125, 1315]}, "(0, 0, ζ)": {"ζ = 0": [-47, -45, -45, 0, 0, 0, 184, 184, 189, 201, 201, 269, 284, 284, 361, 361, 415, 415, 433, 515, 535, 570, 570, 603, 603, 904, 935, 1070, 1070, 1074, 1074, 1171, 1176], "ζ = 1/4*": [-46, -31, -31, 38, 43, 43, 183, 183, 189, 196, 196, 264, 286, 286, 356, 356, 418, 418, 435, 516, 535, 568, 568, 604, 604, 904, 939, 1070, 1070, 1074, 1074, 1163, 1182], "ζ = 1/2": [-45, 13, 13, 54, 63, 63, 181, 181, 189, 190, 190, 259, 288, 288, 352, 352, 421, 421, 436, 517, 535, 566, 566, 605, 605, 904, 942, 1070, 1070, 1074, 1074, 1158, 1184]}}, "density_of_states": {"bin_width_cm-1": 100, "percent_of_modes": [8, 14, 16, 11, 10, 8, 6, 0, 2, 4, 11, 4, 2, 1], "percent_imaginary": 1.5}, "mean_frequency_cm-1": null, "zero_point_energy_meV_per_atom": null, "vibrational_entropy_J_per_K_mol_atoms": null, "isochoric_heat_capacity_J_per_K_mol_atoms": null}, "structure": {"cell": {"a": 5.239, "c": 5.78}, "sites": [["Ti", "1a", 0, 0, 0], ["P", "2d", "1/3", "2/3", 0.2616], ["O", "6i", 0.173, 0.827, 0.1934], ["F", "2d", "1/3", "2/3", 0.5293]], "relaxed_in": "r²SCAN+rVV10", "starting_structure": "a calculated one, made by putting other elements into a structure from the Materials Project or the Crystallography Open Database and relaxing it with the learned potential PET-OMat"}, "ground_state": {"method": "r²SCAN+rVV10", "program": "our DFT code", "energy_above_hull_meV_per_atom": 0, "magnetic_order": "none"}, "notes_on_the_results": {"notes": ["There are imaginary modes at 4 of the 8 wavevectors that were calculated. The lowest calculated mode is 47i cm⁻¹ at Γ. It has 100% of its kinetic energy on O, and moves the atoms mostly perpendicular to c. O moves furthest. So the crystal would distort at 0 K, unless zero-point motion prevents it. Heat can make such a structure stable, which harmonic phonons can't show.", "The sums over the modes don't count as values, since they need every mode to be real. With every imaginary mode, which is 1.5% of all, taken as a real one of the same size, the sums over the zone give a mean frequency of 495 cm⁻¹, a zero-point energy of 92.0 meV per atom, and at 298 K an entropy of 17.9 and a heat capacity of 16.2 J/(K·mol of atoms). The lowest gap in the spectrum runs from 535 to 559 cm⁻¹."]}, "run_times": {"this_property": ["Our DFT code, r²SCAN+rVV10 single point (11 atoms, 144 k-points): 10 s on 4 vCPUs (AMD EPYC).", "Our DFT code, r²SCAN+rVV10 single point, 64 runs: from 6 s (11 atoms, 144 k-points) to 85 s (66 atoms, 24 k-points) on 16 vCPUs, summing to 30 min.", "Our DFT code, r²SCAN DFPT permittivity and Born charges with their ground state (11 atoms, 5×5×5 k-mesh, further k-points of its own for the field's response): 12 s on 16 vCPUs (AMD EPYC).", "phonopy, phonon spectrum and thermal properties from given force constants (11 atoms): 3 s on 4 vCPUs (AMD EPYC).", "phonopy, phonon density of states from given force constants (11 atoms): 2 s on 4 vCPUs (AMD EPYC).", "phonopy, phonon dispersion from given force constants (11 atoms): 1 s on 4 vCPUs (AMD EPYC).", "Together these used 8.1 vCPU-hours."]}}